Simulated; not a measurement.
{"formula": "LaGdCl3", "space_group": "C2/m", "property": "effective masses", "method": {"name": "r²SCAN+rVV10 without spin–orbit coupling or phonons, as the bare bands' conductivity masses, averaged over each edge's carriers at 300 K", "program": "The DFT code and BoltzTraP2 26.3.1"}, "notes": ["A carrier's mass is the harmonic mean over directions.", "The distance to the next band is the least at one k-point, among the states within 0.1 eV of the edge.", "The masses are averaged over magnetic domains.", "Spin–orbit coupling on its heavy atoms can change the masses markedly.", "The moments are held in their order, which a real crystal may have lost at 300 K. Another order, even of nearly the same energy, can halve or double a heavy mass.", "The remaining notes are on the crystal's structure and ground state.", "r²SCAN+rVV10 can choose the wrong magnetic order, or give one to a crystal that really has none."], "caution": "Some of these results are doubtful; see the notes after them.", "structure": {"cell": {"a": 15.417, "b": 4.029, "c": 10.214, "beta": 116.55}, "sites": [["La", "4i", 0.0907, 0, 0.4413], ["Gd", "4i", 0.3594, 0, 0.1988], ["Cl", "4i", 0.1602, 0, 0.0102], ["Cl", "4i", 0.2677, 0, 0.3756], ["Cl", "4i", 0.4585, 0, 0.7847]], "relaxed_in": "r²SCAN+rVV10", "starting_structure": "a calculated one from the Open Quantum Materials Database"}, "values": {"electron_mass_mₑ": 4.8, "electron_masses_by_direction_mₑ": {"normal to the ab plane": 4.1, "along b": 4.5, "along a": 6.6}, "electron_density_of_states_mass_mₑ": 3.6, "effective_density_of_conduction_states_at_300_K_per_cm3": 1.7e+20, "distance_to_the_next_conduction_band_of_its_spin_eV": 0.01, "hole_mass_mₑ": 4.6, "hole_masses_by_direction_mₑ": {"along b": 2.4, "at 4° from a": 5.5, "at 4° from the normal to the ab plane": 22}, "hole_density_of_states_mass_mₑ": 5.9, "effective_density_of_valence_states_at_300_K_per_cm3": 3.6e+20, "distance_to_the_next_valence_band_of_its_spin_eV": 0.16}, "ground_state": {"method": "r²SCAN+rVV10", "program": "dft", "energy_above_hull_meV_per_atom": 78, "magnetic_order": "antiferromagnetic"}, "notes_on_the_results": {"notes": ["The gap of these bands, 0.42 eV, is well under HSE06's, 0.81, so their edges may be other states than the real ones, or have other shapes.", "The magnetic cell is twice as large as the crystal's primitive cell. That folds the bands, so the next band can be the same one, brought from another wavevector.", "The remaining notes are on the crystal's structure and ground state.", "In r²SCAN+rVV10, a gap as narrow as this crystal's is often half the real one, or less."], "on_the_method": {"known_error": "We have no test on magnets or on bands as narrow as its electrons' and holes', whose masses depend strongly on the functional, and whose real carriers often hop as small polarons."}}, "run_times": {"this_property": ["r²SCAN+rVV10 single point with band energies, 6 runs (20 atoms, 80 k-points, spin-polarised): from 45 s (bands at 1 k-point) to 4.3 min (bands at 320 k-points) on 16 vCPUs, summing to 13 min.", "BoltzTraP2, band interpolation and Boltzmann transport (20 atoms, 40 bands, 330 irreducible k-points): 20 s on 4 vCPUs (AMD EPYC).", "Together these used 3.5 vCPU-hours."]}}